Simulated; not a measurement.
{"formula": "Tl2HgMnCl6", "space_group": "C2/m", "property": "refractive index and optical absorption", "method": {"name": "r²SCAN+U+rVV10 by independent particles, moved to HSE06's gap, without excitons, local fields, phonons or spin–orbit coupling", "program": "dft", "known_error": "We have no test on magnets, and in our tests on 54 other crystals with direct gaps over 1.2 eV, it missed the refractive index measured below the gap by 3% on average."}, "notes": ["In a magnet one shift for all transitions is crude, and those within an ion's own shell, which colour many such crystals, are missing. If p, d or f levels of Tl and Hg form a band edge, spin–orbit coupling mixes them, which can brighten a weak or forbidden transition, though not one that parity forbids, and can shrink the spread between polarisations.", "The onsets share the error of HSE06's gap. In our tests on 44 magnetic insulators of 3d metals, HSE06 missed the measured gap, mostly an edge of absorption, by 0.7 eV on average, and was usually too wide.", "The remaining notes are on the crystal's structure and ground state.", "In our tests on five chlorides and bromides, the gap in r²SCAN with a U was up to 1.5 eV too narrow.", "r²SCAN+U+rVV10 can choose the wrong magnetic order, or give one to a crystal that really has none."], "values": {"refractive_index_at_long_wavelengths": 2.05, "electronic_permittivity": 4.21, "refractive_index_at_589_nm": 2.14, "refractive_index_at_589_nm_by_polarisation": {"along b": 2.11, "at 15° from c": 2.14, "at 21° from a": 2.16}, "birefringence_at_long_wavelengths": 0.041, "birefringence_at_589_nm": 0.047, "abbe_number": null, "onset_of_direct_absorption_at_1_per_μm_eV": 3.17, "onset_above_band_gap_eV": 0.81, "onset_of_direct_absorption_at_10_per_μm_eV": 3.61, "direct_absorption_at_589_nm_per_μm": 0, "efficiency_of_an_ideal_solar_cell_0.5_μm_thick_by_direct_absorption_percent": 4.3}, "structure": {"cell": {"a": 12.231, "b": 7.146, "c": 7.4, "beta": 126}, "sites": [["Tl", "4i", 0.2473, 0, 0.7354], ["Hg", "2a", 0, 0, 0], ["Mn", "2d", 0, 0.5, 0.5], ["Cl", "4i", 0.2534, 0, 0.1747], ["Cl", "8j", 0.0434, 0.2562, 0.306]], "relaxed_in": "r²SCAN+U+rVV10 (U = 1.7 eV on Mn)", "starting_structure": "a calculated one from the Open Quantum Materials Database"}, "ground_state": {"method": "r²SCAN+U+rVV10", "program": "dft", "energy_above_hull_meV_per_atom": 31, "magnetic_order": "antiferromagnetic"}, "notes_on_the_results": {"notes": ["Every transition is moved up by 0.73 eV, which makes the least direct gap 2.37 eV, as in HSE06. That is also its band gap.", "The transition across r²SCAN+U+rVV10's least direct gap is forbidden or nearly so: its Kane energy 2|p|²/m is under 0.01 eV. The first transition at that point whose mean Kane energy is 1 eV or more lies 1.77 eV higher.", "Direct absorption that is under 1 per μm, but can still matter in a thick piece, begins at the least direct gap of 2.37 eV.", "Some polarisation reaches 1 per μm at 3.00 eV, and at 3.42 eV all of them do, a spread of 0.42 eV. The first polarisation lies along b and the last perpendicular to the bc plane, 90° apart.", "Up to 9 eV, the mean ε₂, smoothed by 0.1 eV, has peaks of 2.6 at 3.9 eV and 8.3 at 7.0 eV.", "The mean index rises by 0.0781 from 656 to 486 nm, for an Abbe number of 14.6, which doesn't count, since the crystal absorbs at or near those wavelengths.", "Sunlight (AM1.5G) offers 7.9 mA/cm² above the band gap of 2.37 eV, of which a film 500 nm thick on a mirror, with no reflection at its front, absorbs 2.3. With only the radiative loss of a perfect absorber with that gap, a film's efficiency would be 4.3%."]}, "run_times": {"this_property": ["HSE06 single point with band energies (20 atoms, 18 k-points, bands at 1 k-point, spin-polarised): 42 s on 16 vCPUs (Intel Xeon).", "r²SCAN+U+rVV10 single point with independent-particle optics (20 atoms, 72 k-points, 36-point k-mesh for the optics, 208 bands, k·p interpolation between the k-points, spin-polarised): 44 s on 16 vCPUs (AMD EPYC).", "r²SCAN+U+rVV10 single point with independent-particle optics (20 atoms, 72 k-points, 1 k-point for the optics, 46 empty bands, spin-polarised): 48 s on 16 vCPUs (AMD EPYC).", "Together these used 36 vCPU-minutes."]}}